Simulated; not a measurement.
{"formula": "FrScCr2O8", "space_group": "P-3", "property": "electric field gradients and quadrupole couplings", "method": {"name": "r²SCAN+U (U = 1 eV on Cr)", "program": "dft", "known_error": "In our tests on 74 crystals, none a known magnet or with a U, 83 quadrupole couplings lay typically 10% from the measured ones, but small ones can be far off, and in four salts with nearly degenerate d orbitals Fe's Mössbauer splittings were mostly 1.6 to 3 times too large."}, "notes": ["The gradients are for atoms at rest. Vzz is the tensor's principal value of largest size. A coupling is the size of eQVzz/h, for the isotope's tabulated quadrupole moment Q (Stone, IAEA, INDC(NDS)-0833, 2021). A site's number counts its element's sites in the structure's order.", "We haven't compared a gradient at Fr with measurement, so the known error doesn't cover it.", "The values leave out spin–orbit coupling.", "The remaining notes are on the crystal's structure and ground state.", "Nearly all the compounds of Fr from which the hull is built are copies of like elements' compounds, so a missing competing phase is likelier than usual.", "In our tests on oxides, the gap in r²SCAN with a U missed measured ones by 0.5 eV on average, and was about as often too wide as too narrow."], "structure": {"cell": {"a": 5.562, "c": 8.338}, "sites": [["Fr", "1a", 0, 0, 0], ["Sc", "1b", 0, 0, 0.5], ["Cr", "2d", "1/3", "2/3", 0.2883], ["O", "2d", "1/3", "2/3", 0.0964], ["O", "6g", 0.1329, 0.345, 0.3512]], "relaxed_in": "r²SCAN+U (U = 1 eV on Cr)", "starting_structure": "a guess, made by putting other elements into another crystal's structure, with its cell estimated from like compounds, by learned potentials and a fit to DFT's volumes"}, "values": {"sites": {"Fr": {"Vzz_1e21_V_per_m2": -2.54, "asymmetry": 0.0}, "Sc": {"Vzz_1e21_V_per_m2": -0.54, "asymmetry": 0.0, "Vzz_axis": "along c", "isotope": "45Sc", "quadrupole_coupling_size_MHz": 2.85, "highest_NQR_line_MHz": 0.611}, "Cr": {"Vzz_1e21_V_per_m2": -0.097, "asymmetry": 0.0, "isotope": "53Cr", "quadrupole_coupling_size_MHz": 0.352, "highest_NQR_line_MHz": 0.176}, "O1": {"Vzz_1e21_V_per_m2": 2.59, "asymmetry": 0.0, "isotope": "17O", "quadrupole_coupling_size_MHz": 1.6, "highest_NQR_line_MHz": 0.48}, "O2": {"Vzz_1e21_V_per_m2": 3.98, "asymmetry": 0.48, "isotope": "17O", "quadrupole_coupling_size_MHz": 2.46, "highest_NQR_line_MHz": 0.71}}}, "ground_state": {"method": "r²SCAN+U", "program": "dft", "energy_above_hull_meV_per_atom": 0, "magnetic_order": "none"}, "run_times": {"this_property": ["r²SCAN+U single point with electric field gradients (12 atoms, 192 k-points): 36 s on 4 vCPUs (Intel Xeon)."]}}